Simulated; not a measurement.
{"formula": "RbBeScS3", "space_group": "Cmcm", "property": "effective masses", "method": {"name": "r²SCAN without spin–orbit coupling or phonons, as the bare bands' conductivity masses, averaged over each edge's carriers at 300 K", "program": "The DFT code and BoltzTraP2 26.3.1", "known_error": "In our tests against HSE06 with spin–orbit coupling, r²SCAN's mean masses were 8% off for the electrons of 12 semiconductors and 13% off for the holes of nine, which were mostly too light."}, "notes": ["A carrier's mass is the harmonic mean over directions.", "The distance to the next band is the least at one k-point, among the states within 0.1 eV of the edge.", "Coordinates of k are in the reciprocal axes of the conventional cell.", "The remaining notes are on the crystal's structure and ground state.", "The gap in r²SCAN is typically 20 to 30% too narrow, by our tests."], "structure": {"cell": {"a": 3.707, "b": 14.675, "c": 9.888}, "sites": [["Rb", "4c", 0, 0.2611, 0.25], ["Be", "4c", 0, 0.5382, 0.25], ["Sc", "4a", 0, 0, 0], ["S", "4c", 0, 0.9511, 0.25], ["S", "8f", 0, 0.388, 0.5698]], "relaxed_in": "r²SCAN", "starting_structure": "a calculated one from the Open Quantum Materials Database"}, "values": {"electron_mass_mₑ": 0.92, "electron_masses_by_direction_mₑ": {"along a": 0.49, "along c": 0.97, "along b": 5.3}, "electron_density_of_states_mass_mₑ": 1.7, "effective_density_of_conduction_states_at_300_K_per_cm3": 5.5e+19, "conduction_bottom_at": "zone-boundary point k = (0, 1, 0)", "distance_to_the_next_conduction_band_eV": 0.16, "hole_mass_mₑ": 0.72, "hole_masses_by_direction_mₑ": {"along a": 0.28, "along c": 2.1, "along b": 9.8}, "hole_density_of_states_mass_mₑ": 1.5, "effective_density_of_valence_states_at_300_K_per_cm3": 4.5e+19, "valence_top_at": "Γ", "distance_to_the_next_valence_band_eV": 0.12}, "ground_state": {"method": "r²SCAN", "program": "dft", "energy_above_hull_meV_per_atom": 0, "magnetic_order": "none"}, "run_times": {"this_property": ["r²SCAN single point with band energies (12 atoms, 48 k-points, bands at 54 k-points): 17 s on 4 vCPUs (Intel Xeon).", "r²SCAN single point with band energies, 5 runs (12 atoms, 48 k-points): from 9 s (bands at 251 k-points) to 31 s (bands at 320 k-points) on 16 vCPUs (Intel Xeon), summing to 76 s.", "BoltzTraP2, band interpolation and Boltzmann transport (12 atoms, 6 bands, 774 irreducible k-points): 24 s on 4 vCPUs (AMD EPYC).", "Together these used 23 vCPU-minutes."]}}